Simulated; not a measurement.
{"material": "amorphous Al₀.₇Mg₀.₃O₁.₃₅ on monolayer WSe₂", "family": "amorphous insulators on monolayer channels", "design": {"channel": "WSe2", "host": "Al", "guest": "Mg", "share": 0.3, "nitrogen": 0}, "what": "one periodic stack of amorphous Al₀.₇Mg₀.₃O₁.₃₅ and monolayer WSe₂, with two interfaces", "formula": "Al44Mg19W12H8O89Se24", "method": "A stack is periodic, with one perfect trigonal prismatic sheet of 12 formula units between the two faces of a film of the insulator. The film was melted and quenched alone by the learned potential PET-MAD, with every mass set to 25 u, and four hydrogens on each face, which extra anions balance (two H₂O in an oxide). Restraints kept it within 21 Å, the anions apart, and each hydrogen on an anion near its face. That potential, with D3's dispersion, laid the sheet on the film and set the stack's height. Then r²SCAN+rVV10 relaxed its atoms for up to about eight steps at Γ, and r²SCAN at one other k-point lined up the sheet and the film's middle by the potentials at their atoms. The insulator's edges are medians over 6 cells of the glass alone, which PET-MAD quenched and r²SCAN relaxed. They are from PBE0 with 1/ε∞ of exact exchange, in one snapshot of PET-MAD's zero-point and 300 K vibrations. The sheet is cut from the 2H crystal, as r²SCAN+rVV10 relaxes that. Its edges are the free sheet's in HSE06, each moved as spin–orbit coupling moves r²SCAN's. The code is our DFT code, but for the crystal, the spin–orbit shifts and the glass's ε∞, which are VASP's.", "check_against_measurements": {"summary": "This method failed its check, against 20 barriers for holes by photoemission on MoS₂ and WS₂ of one or more layers. A change of insulator was 1.31 eV off (root mean square), where 0.5 was allowed and predicting no change gives 1.28. The values were 1.0 eV off, and the worst, one each of TiO₂ and ZnO, 2.5 eV. Three changes of channel on silica were 0.95 eV off, against 0.57. Six conduction edges by internal photoemission were from 0.4 eV too low to 1.4 eV too high. These figures are from before hydrogen was tethered to the anions in the melt. The channel's gap, which the barrier for electrons subtracts, is unchecked, as are the density, the permittivity and the bonds.", "properties": {}}, "caveats": ["The barriers rest on the dipoles of the film's faces, which the potential and the assumed amount of hydrogen set, and the standard errors leave that out. The potential feels no long-range field, and nothing keeps a film unpolarised. So a stack's barriers are for the film's middle, between faces whose own can differ by 2 eV. An insulator that is grown on a sheet may meet it quite differently, and its screening of the sheet's gap isn't included.", "A stack has a gap if r²SCAN gives it over 0.3 eV at its one k-point. The others are averaged in, and the mean is unsound if they are the majority.", "By our own rule, a cell is partly crystallised if its cations' strongest Bragg peak is over half a perfect crystal's. Glassy ones have 0.15 to 0.4 of it, and some lie between.", "The hybrid's gaps of these glasses can miss those of real films by about 2 eV either way. Silica's is 9.9 eV against a measured 8.9 (Afanas'ev and Stesmans, 2000).", "The quick quench leaves defects in some films, such as molecules of water, or silicon with under four anions."], "this_stack": {"electron_barrier_ev": 1.688, "hole_barrier_ev": 3.506, "r2scan_gap_at_one_k_point_ev": 2.271}, "mean_of_all_stacks": {"electron_barrier_ev": 1.828, "hole_barrier_ev": 3.365, "percent_with_a_gap": 100.0}, "partly_crystallised": false, "strongest_bragg_peak_of_the_cations": 0.143, "closest_pair_across_without_hydrogen": {"atoms": "Se–O", "angstrom": 2.86}, "hydrogens_on_no_anion": 0, "oxygens_with_two_or_more_hydrogens": 0, "quench_ps": 14.4, "structure_from_learned_potential": {"lattice_angstrom": [[11.424, 0.0, 0.0], [-5.712, 9.894, 0.0], [0.0, 0.0, 25.293]], "sites_fractional": [["W", 0.1674, 0.6574, 0.0647], ["Se", 0.8351, 0.3249, 0.9982], ["Se", 0.8347, 0.325, 0.1294], ["W", 0.3335, 0.9907, 0.0647], ["Se", 0.0016, 0.658, 0.9984], ["Se", 0.001, 0.6576, 0.1304], ["W", 0.1658, 0.1565, 0.0654], ["Se", 0.8346, 0.8236, 0.9983], ["Se", 0.8348, 0.825, 0.1304], ["W", 0.3347, 0.4912, 0.0655], ["Se", 0.0021, 0.1582, 0.9985], ["Se", 0.9994, 0.1577, 0.1305], ["W", 0.5003, 0.8231, 0.0644], ["Se", 0.1689, 0.4912, 0.9991], ["Se", 0.1674, 0.491, 0.1307], ["W", 0.5016, 0.3244, 0.0652], ["Se", 0.1661, 0.991, 0.9992], ["Se", 0.167, 0.99, 0.1307], ["W", 0.6684, 0.6582, 0.065], ["Se", 0.3332, 0.3219, 0.0006], ["Se", 0.3341, 0.3235, 0.1309], ["W", 0.8358, 0.9908, 0.0638], ["Se", 0.5018, 0.6577, 0.9995], ["Se", 0.5016, 0.6582, 0.1309], ["W", 0.6684, 0.1583, 0.0639], ["Se", 0.3339, 0.8236, 0.9991], ["Se", 0.3345, 0.8245, 0.1303], ["W", 0.8352, 0.4918, 0.0642], ["Se", 0.5005, 0.158, 0.9991], ["Se", 0.5016, 0.1569, 0.1301], ["W", 0.0005, 0.8238, 0.0645], ["Se", 0.6673, 0.4915, 0.9992], ["Se", 0.6686, 0.4913, 0.1308], ["W", 0.0014, 0.3246, 0.0643], ["Se", 0.6678, 0.9905, 0.9983], ["Se", 0.6682, 0.9892, 0.1283], ["Al", 0.671, 0.9637, 0.606], ["O", 0.9508, 0.0073, 0.6658], ["O", 0.3125, 0.8421, 0.7247], ["O", 0.5724, 0.3536, 0.879], ["Mg", 0.116, 0.1597, 0.4585], ["Al", 0.1456, 0.731, 0.4858], ["O", 0.9655, 0.0077, 0.2913], ["O", 0.603, 0.9203, 0.7513], ["O", 0.9183, 0.5953, 0.3375], ["O", 0.5448, 0.1859, 0.4996], ["O", 0.1818, 0.1931, 0.3825], ["Al", 0.7708, 0.6778, 0.7657], ["O", 0.7118, 0.3492, 0.427], ["O", 0.9959, 0.4225, 0.4001], ["Mg", 0.2499, 0.4881, 0.2933], ["Al", 0.6415, 0.4598, 0.448], ["O", 0.1668, 0.2841, 0.2777], ["O", 0.3306, 0.9835, 0.8867], ["Al", 0.1671, 0.9622, 0.5226], ["Al", 0.4047, 0.1431, 0.4539], ["O", 0.6796, 0.1651, 0.2236], ["Al", 0.0162, 0.9518, 0.7183], ["Al", 0.9351, 0.3346, 0.3388], ["O", 0.0484, 0.4406, 0.2884], ["O", 0.5341, 0.9966, 0.595], ["O", 0.762, 0.2574, 0.325], ["Mg", 0.8706, 0.5794, 0.5487], ["O", 0.5013, 0.1081, 0.3126], ["Al", 0.3017, 0.3639, 0.8406], ["O", 0.484, 0.1006, 0.6983], ["O", 0.3902, 0.4484, 0.3381], ["Al", 0.796, 0.8998, 0.3016], ["Al", 0.1892, 0.5604, 0.809], ["Al", 0.133, 0.3003, 0.5786], ["Al", 0.4101, 0.8824, 0.5465], ["O", 0.2447, 0.2707, 0.6148], ["O", 0.2094, 0.4614, 0.5507], ["Mg", 0.0363, 0.2296, 0.7786], ["O", 0.0274, 0.8127, 0.6853], ["O", 0.2184, 0.0487, 0.6921], ["Mg", 0.31, 0.7571, 0.6534], ["Mg", 0.3557, 0.5718, 0.5004], ["Mg", 0.8303, 0.2824, 0.5937], ["O", 0.5172, 0.7287, 0.4372], ["Mg", 0.8833, 0.8782, 0.6009], ["Al", 0.5665, 0.198, 0.7547], ["Al", 0.1546, 0.5696, 0.4106], ["Al", 0.5902, 0.3113, 0.5501], ["O", 0.0862, 0.6833, 0.4171], ["O", 0.6656, 0.8245, 0.6433], ["O", 0.8562, 0.8572, 0.7557], ["O", 0.1705, 0.907, 0.7879], ["O", 0.0417, 0.8283, 0.4854], ["O", 0.8209, 0.5828, 0.4702], ["Mg", 0.0648, 0.7176, 0.7441], ["O", 0.0569, 0.6194, 0.5401], ["Mg", 0.8187, 0.4184, 0.7479], ["O", 0.4701, 0.3008, 0.4154], ["Al", 0.4985, 0.79, 0.3026], ["Al", 0.0709, 0.4611, 0.6927], ["Al", 0.1519, 0.9255, 0.6404], ["Al", 0.4079, 0.5858, 0.3877], ["O", 0.395, 0.4788, 0.8926], ["Mg", 0.5768, 0.5273, 0.8619], ["O", 0.0933, 0.5524, 0.7526], ["O", 0.4761, 0.2345, 0.604], ["Al", 0.8835, 0.7572, 0.4549], ["O", 0.4334, 0.8598, 0.3469], ["Al", 0.0503, 0.7609, 0.3614], ["O", 0.7654, 0.9114, 0.3707], ["Mg", 0.4995, 0.9097, 0.4228], ["O", 0.9197, 0.078, 0.451], ["O", 0.0951, 0.0973, 0.764], ["Al", 0.6193, 0.5898, 0.5614], ["Al", 0.7258, 0.0643, 0.7869], ["O", 0.0953, 0.3195, 0.7081], ["Al", 0.8258, 0.0716, 0.3972], ["O", 0.4176, 0.1085, 0.7907], ["Mg", 0.5408, 0.5733, 0.2906], ["Al", 0.9176, 0.2124, 0.6781], ["O", 0.3351, 0.7269, 0.5775], ["Mg", 0.8933, 0.5111, 0.4135], ["O", 0.2767, 0.8922, 0.5139], ["Al", 0.3147, 0.0005, 0.738], ["O", 0.3452, 0.4541, 0.4383], ["O", 0.4179, 0.6458, 0.2617], ["O", 0.054, 0.175, 0.5311], ["Mg", 0.6102, 0.2816, 0.3531], ["O", 0.945, 0.1883, 0.3515], ["O", 0.7538, 0.3914, 0.5723], ["Al", 0.366, 0.9685, 0.3457], ["O", 0.5776, 0.4444, 0.5173], ["O", 0.1717, 0.3967, 0.8197], ["Al", 0.4129, 0.343, 0.6313], ["Al", 0.6659, 0.7513, 0.4016], ["O", 0.8911, 0.3598, 0.6892], ["Al", 0.8834, 0.1079, 0.5148], ["O", 0.7465, 0.7248, 0.2921], ["Al", 0.6976, 0.2059, 0.4662], ["O", 0.8629, 0.1233, 0.741], ["Mg", 0.2646, 0.8323, 0.8381], ["O", 0.5487, 0.7003, 0.3466], ["O", 0.7206, 0.6982, 0.8313], ["Al", 0.0718, 0.1536, 0.3254], ["O", 0.3899, 0.3384, 0.6992], ["O", 0.5333, 0.9047, 0.5001], ["O", 0.0834, 0.9451, 0.5822], ["O", 0.141, 0.5824, 0.6435], ["O", 0.2635, 0.5819, 0.3622], ["O", 0.6631, 0.5838, 0.3966], ["O", 0.9142, 0.7812, 0.3857], ["O", 0.6273, 0.3688, 0.7431], ["Al", 0.6493, 0.1073, 0.2877], ["O", 0.6579, 0.9436, 0.2837], ["O", 0.2993, 0.9265, 0.6219], ["O", 0.6491, 0.4587, 0.3081], ["O", 0.9996, 0.2933, 0.6146], ["Mg", 0.7684, 0.9398, 0.7063], ["O", 0.5239, 0.5214, 0.6214], ["O", 0.1297, 0.6381, 0.8567], ["O", 0.1944, 0.8848, 0.3337], ["O", 0.6237, 0.6093, 0.7223], ["O", 0.2543, 0.1132, 0.4857], ["O", 0.4222, 0.6875, 0.6938], ["O", 0.4023, 0.0205, 0.4136], ["Al", 0.134, 0.0312, 0.8226], ["O", 0.6879, 0.0861, 0.42], ["Al", 0.4565, 0.0757, 0.6317], ["O", 0.7642, 0.9518, 0.5498], ["Al", 0.3428, 0.3367, 0.3909], ["Mg", 0.4165, 0.1735, 0.8617], ["Al", 0.8327, 0.8818, 0.8315], ["Al", 0.1711, 0.5826, 0.5746], ["Al", 0.5179, 0.4332, 0.7424], ["O", 0.4491, 0.4367, 0.8023], ["Al", 0.7833, 0.6303, 0.3384], ["Al", 0.4333, 0.7925, 0.7484], ["O", 0.7058, 0.2073, 0.7864], ["O", 0.8065, 0.2092, 0.5171], ["O", 0.8733, 0.6067, 0.7641], ["O", 0.7656, 0.1076, 0.6421], ["Al", 0.6254, 0.8152, 0.5003], ["O", 0.2422, 0.6445, 0.4698], ["O", 0.5357, 0.6679, 0.5368], ["O", 0.7548, 0.7971, 0.4653], ["O", 0.2528, 0.1921, 0.8514], ["Mg", 0.1927, 0.2157, 0.6923], ["O", 0.7824, 0.0015, 0.8367], ["O", 0.7914, 0.6884, 0.5736], ["O", 0.9896, 0.9353, 0.8581], ["Al", 0.5497, 0.6583, 0.6686], ["O", 0.3456, 0.715, 0.8071], ["H", 0.6932, 0.1088, 0.1992], ["H", 0.0314, 0.5146, 0.2833], ["H", 0.1196, 0.2529, 0.2445], ["H", 0.6892, 0.4421, 0.2773], ["H", 0.6441, 0.3536, 0.8988], ["H", 0.3025, 0.9611, 0.9229], ["H", 0.0386, 0.6019, 0.869], ["H", 0.3638, 0.4688, 0.9284]]}, "structure_after_r2scan": {"lattice_angstrom": [[11.424, 0.0, 0.0], [-5.712, 9.894, 0.0], [0.0, 0.0, 25.293]], "sites_fractional": [["W", 0.2031, 0.6525, 0.0669], ["Se", 0.8697, 0.3188, 0.0001], ["Se", 0.8699, 0.3183, 0.1323], ["W", 0.3688, 0.9851, 0.0661], ["Se", 0.0365, 0.6522, 0.0007], ["Se", 0.0363, 0.6518, 0.1331], ["W", 0.2024, 0.152, 0.067], ["Se", 0.8697, 0.818, 0.0001], ["Se", 0.8699, 0.8192, 0.1332], ["W", 0.3702, 0.4849, 0.0669], ["Se", 0.0368, 0.1518, 0.0001], ["Se", 0.0354, 0.1518, 0.1327], ["W", 0.5355, 0.8177, 0.0664], ["Se", 0.2027, 0.4856, 0.0011], ["Se", 0.2026, 0.4847, 0.1327], ["W", 0.5353, 0.3181, 0.0666], ["Se", 0.2004, 0.9852, 0.0008], ["Se", 0.2029, 0.9849, 0.1328], ["W", 0.7039, 0.653, 0.067], ["Se", 0.3687, 0.3171, 0.0009], ["Se", 0.3697, 0.3185, 0.1332], ["W", 0.8706, 0.9847, 0.066], ["Se", 0.5376, 0.6522, 0.0009], ["Se", 0.5365, 0.6519, 0.133], ["W", 0.7027, 0.1524, 0.0661], ["Se", 0.369, 0.8174, 0.0004], ["Se", 0.37, 0.8196, 0.1328], ["W", 0.8706, 0.4852, 0.0667], ["Se", 0.5363, 0.1528, 0.0002], ["Se", 0.5348, 0.1512, 0.1319], ["W", 0.0352, 0.8181, 0.0669], ["Se", 0.7037, 0.486, 0.0012], ["Se", 0.703, 0.4848, 0.1327], ["W", 0.0357, 0.318, 0.0663], ["Se", 0.7029, 0.9847, 0.0002], ["Se", 0.7034, 0.9838, 0.131], ["Al", 0.6619, 0.965, 0.6053], ["O", 0.9408, 0.0065, 0.6655], ["O", 0.3046, 0.8449, 0.7257], ["O", 0.5637, 0.3589, 0.8807], ["Mg", 0.1076, 0.1607, 0.4578], ["Al", 0.1375, 0.732, 0.4851], ["O", 0.9565, 0.0079, 0.2901], ["O", 0.5944, 0.9231, 0.7505], ["O", 0.9103, 0.5961, 0.3364], ["O", 0.5352, 0.186, 0.4987], ["O", 0.1728, 0.1926, 0.3814], ["Al", 0.7607, 0.6794, 0.766], ["O", 0.7027, 0.3492, 0.4262], ["O", 0.9882, 0.424, 0.3988], ["Mg", 0.2411, 0.4888, 0.2917], ["Al", 0.6326, 0.4601, 0.447], ["O", 0.1583, 0.2843, 0.2769], ["O", 0.351, 0.9899, 0.8861], ["Al", 0.158, 0.9623, 0.5225], ["Al", 0.3951, 0.143, 0.453], ["O", 0.6875, 0.1614, 0.2232], ["Al", 0.0054, 0.9526, 0.7183], ["Al", 0.9264, 0.3353, 0.3378], ["O", 0.0387, 0.4395, 0.2868], ["O", 0.5256, 0.9993, 0.5938], ["O", 0.7532, 0.2573, 0.3248], ["Mg", 0.8623, 0.5804, 0.5481], ["O", 0.4935, 0.1075, 0.31], ["Al", 0.2916, 0.363, 0.8415], ["O", 0.4771, 0.1027, 0.6976], ["O", 0.3814, 0.4484, 0.3373], ["Al", 0.7874, 0.8996, 0.3009], ["Al", 0.183, 0.5623, 0.8097], ["Al", 0.123, 0.3013, 0.5782], ["Al", 0.4019, 0.8837, 0.5455], ["O", 0.2354, 0.2731, 0.6147], ["O", 0.2005, 0.4627, 0.5502], ["Mg", 0.0266, 0.2317, 0.7783], ["O", 0.0204, 0.815, 0.6865], ["O", 0.2102, 0.0509, 0.6926], ["Mg", 0.3016, 0.7598, 0.6533], ["Mg", 0.3463, 0.5722, 0.4994], ["Mg", 0.8204, 0.2818, 0.5916], ["O", 0.5081, 0.7274, 0.4361], ["Mg", 0.8749, 0.8794, 0.6001], ["Al", 0.5593, 0.2017, 0.7535], ["Al", 0.1467, 0.5714, 0.4094], ["Al", 0.58, 0.3114, 0.5491], ["O", 0.0775, 0.6845, 0.4164], ["O", 0.6552, 0.8254, 0.6427], ["O", 0.8459, 0.8587, 0.7558], ["O", 0.1656, 0.9113, 0.79], ["O", 0.0328, 0.8288, 0.4851], ["O", 0.8116, 0.583, 0.4695], ["Mg", 0.0572, 0.7214, 0.7458], ["O", 0.0489, 0.6199, 0.5394], ["Mg", 0.8102, 0.4224, 0.7482], ["O", 0.4609, 0.3009, 0.4147], ["Al", 0.4893, 0.7897, 0.3016], ["Al", 0.0638, 0.4651, 0.6937], ["Al", 0.1433, 0.9275, 0.6409], ["Al", 0.3989, 0.5852, 0.3866], ["O", 0.3832, 0.4788, 0.8934], ["Mg", 0.5656, 0.5311, 0.8627], ["O", 0.0868, 0.5559, 0.7537], ["O", 0.4664, 0.2359, 0.6033], ["Al", 0.8751, 0.7579, 0.4543], ["O", 0.4246, 0.8599, 0.3458], ["Al", 0.0418, 0.7615, 0.3604], ["O", 0.7581, 0.9117, 0.37], ["Mg", 0.4886, 0.9082, 0.4217], ["O", 0.9114, 0.0792, 0.45], ["O", 0.0845, 0.0982, 0.764], ["Al", 0.6099, 0.5903, 0.5609], ["Al", 0.7166, 0.0668, 0.7864], ["O", 0.0862, 0.3217, 0.7079], ["Al", 0.817, 0.0719, 0.3962], ["O", 0.4098, 0.117, 0.7893], ["Mg", 0.5321, 0.5731, 0.2897], ["Al", 0.9074, 0.217, 0.678], ["O", 0.3262, 0.729, 0.5772], ["Mg", 0.8849, 0.5117, 0.4129], ["O", 0.2685, 0.8934, 0.5132], ["Al", 0.3071, 0.004, 0.7382], ["O", 0.335, 0.4534, 0.4372], ["O", 0.4095, 0.646, 0.2602], ["O", 0.0452, 0.1754, 0.5306], ["Mg", 0.6009, 0.2805, 0.3518], ["O", 0.9368, 0.189, 0.3507], ["O", 0.744, 0.391, 0.5708], ["Al", 0.3579, 0.9692, 0.3439], ["O", 0.568, 0.4449, 0.5164], ["O", 0.1625, 0.3971, 0.8202], ["Al", 0.4035, 0.3445, 0.6312], ["Al", 0.6577, 0.7514, 0.4005], ["O", 0.8842, 0.3644, 0.6902], ["Al", 0.8748, 0.1079, 0.5138], ["O", 0.7381, 0.7249, 0.2915], ["Al", 0.6876, 0.2051, 0.4651], ["O", 0.8538, 0.1257, 0.7405], ["Mg", 0.2629, 0.8355, 0.8389], ["O", 0.5395, 0.7004, 0.3456], ["O", 0.7099, 0.7001, 0.8314], ["Al", 0.0627, 0.1535, 0.3243], ["O", 0.3805, 0.3403, 0.699], ["O", 0.5241, 0.9039, 0.4991], ["O", 0.0741, 0.944, 0.5822], ["O", 0.1331, 0.5843, 0.6437], ["O", 0.2551, 0.5823, 0.3609], ["O", 0.6541, 0.5836, 0.3955], ["O", 0.9054, 0.7808, 0.385], ["O", 0.6192, 0.3725, 0.7424], ["Al", 0.6431, 0.1068, 0.2874], ["O", 0.6497, 0.9423, 0.2834], ["O", 0.2905, 0.9281, 0.6226], ["O", 0.641, 0.4578, 0.3072], ["O", 0.9891, 0.2941, 0.6139], ["Mg", 0.7595, 0.9437, 0.7053], ["O", 0.5152, 0.523, 0.6212], ["O", 0.127, 0.6411, 0.8582], ["O", 0.1859, 0.8851, 0.3323], ["O", 0.6132, 0.6107, 0.7225], ["O", 0.2448, 0.1127, 0.4849], ["O", 0.4125, 0.6884, 0.6936], ["O", 0.3953, 0.0231, 0.4116], ["Al", 0.1237, 0.0332, 0.8226], ["O", 0.6782, 0.0853, 0.4188], ["Al", 0.4478, 0.0775, 0.6311], ["O", 0.7554, 0.9528, 0.5492], ["Al", 0.3338, 0.3365, 0.3898], ["Mg", 0.4119, 0.1774, 0.8614], ["Al", 0.8222, 0.8838, 0.8312], ["Al", 0.1626, 0.5837, 0.5747], ["Al", 0.5077, 0.434, 0.7426], ["O", 0.4394, 0.4348, 0.8032], ["Al", 0.7748, 0.6299, 0.3374], ["Al", 0.4254, 0.7941, 0.7482], ["O", 0.6972, 0.2102, 0.7861], ["O", 0.7977, 0.209, 0.5156], ["O", 0.8654, 0.6106, 0.7647], ["O", 0.7561, 0.1084, 0.6418], ["Al", 0.6162, 0.8147, 0.4993], ["O", 0.2351, 0.647, 0.4683], ["O", 0.5265, 0.668, 0.536], ["O", 0.7459, 0.7972, 0.4645], ["O", 0.244, 0.1913, 0.8526], ["Mg", 0.1833, 0.2172, 0.6921], ["O", 0.7725, 0.0037, 0.8365], ["O", 0.782, 0.689, 0.5729], ["O", 0.979, 0.9361, 0.8577], ["Al", 0.5401, 0.6595, 0.6684], ["O", 0.3401, 0.7155, 0.807], ["H", 0.7105, 0.1028, 0.2042], ["H", 0.0197, 0.5117, 0.2802], ["H", 0.1109, 0.2541, 0.2437], ["H", 0.6822, 0.4428, 0.2764], ["H", 0.6357, 0.3605, 0.9009], ["H", 0.3584, 0.9716, 0.9226], ["H", 0.0384, 0.6058, 0.8729], ["H", 0.345, 0.4962, 0.9241]]}, "definitions": "The barrier for holes is the channel's valence edge less the insulator's, and that for electrons is the insulator's conduction edge less the channel's. By our own rule, the glass's valence edge passes over one filled level for every 20 anions, which in oxides usually puts it 0.2 to 0.7 eV under the highest, and with nitrogen can put it further. Its conduction edge passes over up to as many empty levels that are spread over fewer than ten atoms.", "run_times": ["r²SCAN and HSE06 on the channel in our DFT code, 2 runs (3 to 12 atoms): 24 to 45 s each on 16 vCPUs (AMD EPYC, Intel Xeon).", "melt, quench and vibrations of the glass with PET-MAD, 6 runs (127 atoms): 1,155 to 2,069 s each on 4 vCPUs (AMD EPYC, Intel Xeon).", "r²SCAN relaxation of the glass in our DFT code, 6 runs (127 atoms): 81 to 301 s each on 16 vCPUs (AMD EPYC, Intel Xeon).", "levels of the glass in our DFT code, once with HSE06 and twice with dielectric-dependent PBE0, 6 runs (127 atoms): 262 to 543 s each on 16 vCPUs (Intel Xeon).", "melt and quench of the film with PET-MAD, 16 runs (160 atoms): 1,743 to 3,403 s each on 4 vCPUs (AMD EPYC, Intel Xeon).", "relaxation of the sheet on the film with PET-MAD and D3, 16 runs (196 atoms): 512 to 1,258 s each on 4 vCPUs (AMD EPYC).", "r²SCAN+rVV10 relaxation of the stack in our DFT code, 16 runs (196 atoms): 67 to 188 s each on 16 vCPUs (AMD EPYC, Intel Xeon)."]}